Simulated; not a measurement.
{"formula": "Ni3P2S8", "space_group": "P-3m1", "property": "band gap under pressure", "method": {"name": "r²SCAN+rVV10, from cells of slightly less and more volume with the shape and atoms relaxed, at 0 K", "program": "dft", "known_error": "In our tests of r²SCAN on nine mostly stiff crystals without moments, the gap's dE/d ln V was on average 1.0 eV from the measured one and its dE/dP 7 meV per GPa, though a soft crystal's error per GPa can be many times that."}, "notes": ["Its molecules, chains or layers are only weakly bound to one another, so the modulus, and any slope per GPa, is rough."], "caution": "Some of these results are doubtful; see the notes after them.", "structure": {"cell": {"a": 6.743, "c": 6.861}, "sites": [["Ni", "3e", 0.5, 0, 0], ["P", "2d", "1/3", "2/3", 0.3335], ["S", "2d", "1/3", "2/3", 0.6132], ["S", "6i", 0.1801, 0.8199, 0.1718]], "relaxed_in": "r²SCAN+rVV10", "starting_structure": "a calculated one from the Open Quantum Materials Database"}, "values": {"gap_slope_with_pressure_meV_per_GPa": -9.2, "gap_slope_with_log_volume_eV": 0.21, "least_direct_gap_slope_with_log_volume_eV": -0.26, "hydrostatic_bulk_modulus_GPa": 23.0}, "ground_state": {"method": "r²SCAN+rVV10", "program": "dft", "energy_above_hull_meV_per_atom": 79, "band_gap_eV": 1.09, "magnetic_order": "none"}, "notes_on_the_results": {"notes": ["With 2% less and more volume (steps of 0.02 in ln V), and the shape and atoms relaxed, the pressure changes by +0.49 and −0.43 GPa, which is a bulk modulus of 23.0 GPa. Each 1% of volume changes a by 0.29% and c by 0.43%.", "The r²SCAN+rVV10 gap changes by −4 meV when squeezed and by +4 meV when stretched, so dE/d ln V is 0.21 eV and dE/dP is −9.2 meV per GPa.", "The least direct gap changes by +6 meV when squeezed and by −5 meV when stretched, so its dE/d ln V is −0.26 eV and its dE/dP is 11.3 meV per GPa.", "A slope of under 1 eV in the volume is within the method's error, so even its sign is unsure.", "The remaining notes are on the crystal's structure and ground state.", "At its size, the gap in r²SCAN+rVV10 is typically 20 to 40% too narrow, by our tests, and can be under half the real one."]}, "run_times": {"this_property": ["r²SCAN+rVV10 relaxation in a fixed cell, 7 runs (13 atoms, 144 k-points): from 6 s (1 step) to 15 s (6 steps) on 16 vCPUs (AMD EPYC), summing to 64 s.", "r²SCAN+rVV10 single point with band energies, 3 runs (13 atoms, 48 k-points, bands at 51 k-points): 5 to 8 s each on 16 vCPUs (AMD EPYC), summing to 19 s.", "Together these used 22 vCPU-minutes."]}}